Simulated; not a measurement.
{"formula": "HfZrTiNi3PdAs4", "space_group": "Pm", "property": "plasma frequency and Fermi velocity", "method": {"name": "r²SCAN", "program": "The DFT code and BoltzTraP2 26.3.1", "known_error": "In our tests on 28 metals, its plasma frequencies missed the measured ones by 13% in the median and were mostly too high, most of all in the magnets Fe and FeSn, at 1.7 and 2.6 times the measured."}, "notes": ["BoltzTraP2 interpolated the bands from 819 irreducible k-points. The sums over the Fermi surface are at 300 K, without spin–orbit coupling. The plasma frequency is Drude's, unscreened. All electrons are taken to have one mean free path λ, which isn't calculated. Correlations that make electrons heavier are left out."], "caution": "Some of these results are doubtful; see the notes after them.", "structure": {"cell": {"a": 6.349, "b": 3.775, "c": 7.299, "beta": 90.77}, "sites": [["Hf", "1a", 0, 0, 0], ["Zr", "1b", 0.0663, 0.5, 0.3736], ["Ti", "1b", 0.5582, 0.5, 0.5093], ["Ni", "1a", 0.3796, 0, 0.2507], ["Ni", "1b", 0.1612, 0.5, 0.7521], ["Ni", "1b", 0.6675, 0.5, 0.1321], ["Pd", "1a", 0.8928, 0, 0.6297], ["As", "1a", 0.3001, 0, 0.5844], ["As", "1a", 0.7534, 0, 0.3058], ["As", "1b", 0.3015, 0.5, 0.0573], ["As", "1b", 0.7435, 0.5, 0.8205]], "relaxed_in": "r²SCAN", "starting_structure": "a calculated one from the Open Quantum Materials Database"}, "values": {"plasma_frequency_eV": 0.95, "rms_fermi_velocity_1e5_m_per_s": 2.05, "resistivity_times_mean_free_path_1e-16_ohm_m2": 119, "lowest_plasma_frequency_eV": 0.58, "highest_plasma_frequency_eV": 1.2, "resistivity_times_mean_free_path_along_best_axis_1e-16_ohm_m2": 74.8, "resistivity_times_mean_free_path_along_worst_axis_1e-16_ohm_m2": 289}, "ground_state": {"method": "r²SCAN", "program": "dft", "energy_above_hull_meV_per_atom": 36, "magnetic_order": "none"}, "notes_on_the_results": {"notes": ["The plasma frequency is 1.20 eV along b, 0.98 at 13° from the normal to the ab plane and 0.58 at 13° from a, with a root mean square of 0.95. On their own k-mesh, these sums have 0.13 states per eV and atom at the Fermi level.", "The resistivity times λ is 74.8 × 10⁻¹⁶ Ω m² along b, 119 at 14° from the normal to the ab plane and 289 at 14° from a, with a harmonic mean of 119.", "In this method it has few carriers, whose number rests on a slight overlap of the bands, so these figures are only rough."]}, "run_times": {"this_property": ["r²SCAN single point with band energies, 5 runs (11 atoms, 252 k-points): from 24 s (bands at 124 k-points) to 78 s (bands at 819 k-points) on 16 vCPUs (Intel Xeon), summing to 4.0 min.", "BoltzTraP2, band interpolation and Boltzmann transport, 3 runs (11 atoms): from 3 s (5 bands, 124 irreducible k-points) to 8 s (5 bands, 819 irreducible k-points) on 4 vCPUs (Intel Xeon), summing to 14 s.", "Together these used 65 vCPU-minutes."]}}